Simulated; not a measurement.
{"formula": "RbBrF6", "space_group": "R-3", "property": "Bader charges", "method": {"name": "r²SCAN, with Bader's analysis of the density", "program": "our DFT code", "known_error": "In our tests on over 100 crystals, our DFT code's and VASP's mean charges of an element differed by 0.01 e in the median, and by about 0.3 e at most, in perchlorates, where our DFT code's match a calculation with all the electrons."}, "notes": ["A Bader charge is not an oxidation state: in a salt it's usually smaller, and in an alloy it also counts how the atoms share the space.", "Our own script averages the atoms' charges, and gives any maximum of the density on a bond between two like atoms of a non-metal or metalloid to those atoms.", "The remaining notes are on the crystal's structure and ground state.", "The gap of a halide in r²SCAN is typically 25 to 35% too narrow, by our tests."], "structure": {"cell": {"a": 7.639, "c": 7.58}, "sites": [["Rb", "3a", 0, 0, 0], ["Br", "3b", 0, 0, 0.5], ["F", "18f", 0.0597, 0.2216, 0.6466]], "relaxed_in": "r²SCAN", "starting_structure": "a calculated one from the Alexandria database"}, "values": {"mean_charges_e": {"Rb": 0.94, "Br": 2.42, "F": -0.56}, "mean_basin_volumes_Å3": {"Rb": 25.5, "Br": 9.1, "F": 15.5}}, "ground_state": {"method": "r²SCAN", "program": "our DFT code", "energy_above_hull_meV_per_atom": 0, "magnetic_order": "none"}, "run_times": {"this_property": ["Our DFT code, r²SCAN single point with Bader charges (8 atoms, 320 k-points): 11 s on 4 vCPUs (Intel Xeon)."]}}